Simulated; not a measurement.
{"formula": "LiYbSb", "space_group": "Pnma", "property": "Seebeck coefficient against doping and temperature", "of": {"carriers": "holes"}, "method": {"name": "Boltzmann equation at a constant relaxation time, on r²SCAN's bands with spin–orbit coupling", "program": "The DFT code and BoltzTraP2 26.3.1", "known_error": "In our tests on six undoped semimetals at 300 K, it had the wrong sign in four, and missed the measured coefficients by 9 to 177 μV/K. In later tests with the DFT code on ScAs and WSi₂, whose bands overlap by over 1 eV, it had the right signs, and missed their small coefficients by up to 7 μV/K. Our only test on a doped crystal whose bands overlap by over 0.1 eV in r²SCAN was Cu₃SbSe₄, which is really a semiconductor, and there it missed measured coefficients by up to 340 μV/K. Our checks add no k-points between the lines that a note describes, so a value can occasionally be off by several times what they show, above all where many bands cross near an edge, as in a supercell."}, "notes": ["Each mass is that of one parabolic band with as many holes and the same conductivity or Seebeck coefficient. Those are of the holes alone, and count the undoped crystal's own among them.", "The values without an axis are for grains of all orientations side by side.", "While one sign of carrier conducts, the coefficient depends on how the relaxation time changes with energy, and not on its length. The second set of values has scattering in proportion to the density of states, which in doped crystals missed measurements by more, nearly always falling short, and sometimes had the wrong sign. Among undoped semimetals it had the measured sign in CoSi, NbP, NbAs, TaAs and ScAs, but on r²SCAN's bands not in Fe₂VAl.", "Doping only moves the Fermi level in the static crystal's bands, which is crude at 10²¹ per cm³. Phonon drag and polarons are left out, and whether the crystal can be so doped or so heated isn't calculated.", "The remaining notes are on the crystal's structure and ground state.", "r²SCAN binds trivalent Yb too weakly, by about 0.6 eV for each Yb atom beyond its usual error, and divalent YbCl₂ by 0.4, in our tests against measurement."], "caution": "Some of these results are doubtful; see the notes after them.", "structure": {"cell": {"a": 7.495, "b": 4.609, "c": 8.221}, "sites": [["Li", "4c", 0.1583, 0.25, 0.0741], ["Yb", "4c", 0.009, 0.25, 0.7072], ["Sb", "4c", 0.267, 0.25, 0.4033]], "relaxed_in": "r²SCAN", "starting_structure": "a calculated one from the Materials Project"}, "values": {"net_doping_per_cm3": [1e+18, 1e+19, 1e+20, 1e+21], "seebeck_coefficient_microvolt_per_K": {"300 K": [-75, -76, -77, -86], "600 K": [-77, -77, -78, -86], "900 K": [-74, -74, -75, -81]}, "seebeck_coefficient_with_scattering_by_density_of_states_microvolt_per_K": {"300 K": [-106, -106, -109, -132], "600 K": [-64, -64, -66, -78], "900 K": [-45, -45, -46, -54]}, "seebeck_coefficient_by_axis_microvolt_per_K": {"a": {"300 K": [null, null, null, null], "600 K": [-78, -78, -79, -85], "900 K": [-81, -81, -82, -87]}, "b": {"300 K": [null, null, null, null], "600 K": [-81, -81, -82, -91], "900 K": [-75, -75, -75, -82]}, "c": {"300 K": [-66, -66, -67, -77], "600 K": [-72, -72, -73, -80], "900 K": [-69, -69, -69, -75]}}, "conductivity_over_relaxation_time_1e18_per_ohm_m_s": {"300 K": [33, 33, 32, 26], "600 K": [65, 65, 64, 57], "900 K": [90, 90, 90, 83]}, "conductivity_over_relaxation_time_by_axis_1e18_per_ohm_m_s": {"a": {"300 K": [null, null, null, null], "600 K": [35, 35, 35, 31], "900 K": [51, 51, 51, 47]}, "b": {"300 K": [null, null, null, null], "600 K": [93, 93, 92, 81], "900 K": [130, 130, 130, 120]}, "c": {"300 K": [36, 36, 35, 29], "600 K": [66, 66, 65, 58], "900 K": [89, 89, 88, 82]}}, "undoped_seebeck_coefficient_microvolt_per_K": {"300 K": -75, "600 K": -77, "900 K": -74}, "undoped_seebeck_coefficient_with_scattering_by_density_of_states_microvolt_per_K": {"300 K": -105, "600 K": -64, "900 K": -45}, "undoped_seebeck_coefficient_by_axis_microvolt_per_K": {"a": {"300 K": null, "600 K": -78, "900 K": -81}, "b": {"300 K": null, "600 K": -81, "900 K": -75}, "c": {"300 K": -66, "600 K": -72, "900 K": -69}}, "undoped_conductivity_over_relaxation_time_1e18_per_ohm_m_s": {"300 K": 33, "600 K": 65, "900 K": 90}, "undoped_conductivity_over_relaxation_time_by_axis_1e18_per_ohm_m_s": {"a": {"300 K": null, "600 K": 35, "900 K": 51}, "b": {"300 K": null, "600 K": 93, "900 K": 130}, "c": {"300 K": 36, "600 K": 66, "900 K": 89}}, "undoped_carriers_of_each_sign_per_cm3": {"300 K": 7.1e+20, "600 K": 1.5e+21, "900 K": 2.3e+21}, "fermi_level_below_the_valence_band_top_eV": {"300 K": [0.02, 0.03, 0.03, 0.05], "600 K": [-0.06, -0.06, -0.06, -0.04], "900 K": [-0.13, -0.13, -0.13, -0.11]}, "conductivity_mass_in_electron_masses": {"300 K": [11, 11, 11, 16], "600 K": [64, 64, 64, 68], "900 K": [140, 140, 140, 140]}, "seebeck_mass_in_electron_masses": {"300 K": [4.4, 4.4, 4.5, 4.7], "600 K": [9.1, 9.1, 9.1, 9.1], "900 K": [10, 10, 10, 10]}, "overlap_of_these_bands_eV": 0.14}, "ground_state": {"method": "r²SCAN", "program": "dft", "energy_above_hull_meV_per_atom": 0, "magnetic_order": "none"}, "notes_on_the_results": {"notes": ["Those differ slightly, which adds to the error of any difference between the runs, and can by itself fail a check.", "The undoped crystal's own electrons and holes change the coefficient by 10 μV/K or more up to 10²¹ per cm³ at 300 K, up to 10²¹ at 600 K and up to 10²¹ at 900 K, and the second set's often at heavier doping and lower temperature too. Those values, of which some even have their sign reversed, hang on the overlap, and on giving electrons and holes the same relaxation time. r²SCAN can close a real gap.", "The holes are so heavy that they may hop rather than move in bands, which the calculation assumes.", "The bands have an overlap of 0.14 eV, against an overlap of 0.15 eV without spin–orbit coupling. A narrow gap or an overlap can change much with the method, and these results with it. r²SCAN puts empty f bands too low and filled ones too high, so these results would be unreliable if the narrow f bands of Yb lay near a band edge, which this calculation doesn't tell.", "Within 0.3 eV of their top, the valence bands have maxima at a point near k = (0, 0.08, 0) (2 valleys), at Γ (one valley, 0.02 eV lower), at Γ (one valley, 0.03 eV lower), at a point near k = (0, 0.06, 0) (2 valleys, 0.08 eV lower) and further off at other points. Here k is in the reciprocal axes of the conventional cell. Valleys with a barrier of under 15 meV between them count as one. Where two bands cross, the interpolation can make the crossing look like a valley.", "The holes are so heavy that their band is probably the f band of Yb, so these values are unreliable.", "The sums count the calculated bands' states within 1.2 eV of the band edges, with BoltzTraP2's limit on the Fermi function's argument (fd._FD_XMAX) set to 60. For the second set, our script finds the mean squared velocity at each energy in bins of 0.005 meV, on up to eight randomly shifted k-meshes.", "BoltzTraP2 interpolated the bands from 2,260 k-points that symmetry leaves distinct, and misses further points near the edges by about 1 meV. The crystal's lattice planes lie up to 8.2 Å apart, so each k-point near a band edge was put on a line of 12 across the zone, at right angles to those planes. As a check, the sums were repeated with lines of half as many, and with a Fourier series that is smoother from one line to the next, and on a coarser mesh of the interpolated bands, each time with other random shifts. That changes the given tables of Seebeck coefficients and conductivities by 5% or less, with a coefficient's size taken as at least 86 μV/K and at most 500. Any that it changes by over 5%, or doesn't give, is null, as is an axis's coefficient wherever its conductivity is. So is any mass or power factor that rests on one, or itself changes by over 10%, or whose best doping isn't settled.", "If the real crystal has a gap, even HSE06 may leave it too narrow or closed, since the structure was relaxed without one, which can move the bonds that set it.", "The undoped values hang on the overlap, and the coefficient above all on the assumption that electrons and holes have the same relaxation time.", "No doping that was calculated gives the coefficient the carriers' own sign, so they have no power factor.", "The remaining notes are on the crystal's structure and ground state.", "r²SCAN puts ytterbium's filled 4f states too high, which often closes a gap. In that functional the crystal's electrons nearly fill whole bands, so the real one may well be a semiconductor."]}, "run_times": {"this_property": ["r²SCAN+SOC single point with band energies, 6 runs (12 atoms, 200 k-points): from 38 s (bands at 134 k-points) to 2.3 min (bands at 128 k-points) on 16 vCPUs, summing to 7.5 min.", "r²SCAN+SOC single point with band energies, 7 runs (12 atoms, 200 k-points): from 10 min to 17 min (both of those: bands at 224 k-points) on 16 vCPUs (Intel Xeon), summing to 91 min.", "BoltzTraP2, band interpolation and Boltzmann transport, 4 runs (12 atoms, 24 bands): from 36 s to 2.0 min (both of those: 2,260 irreducible k-points) on 4 vCPUs, summing to 4.8 min.", "BoltzTraP2, band interpolation and search for valleys (12 atoms, 24 bands, 693 irreducible k-points): 15 s on 4 vCPUs (AMD EPYC).", "Together these used 27 vCPU-hours."]}}